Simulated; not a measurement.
{"formula": "ZnSiP2", "space_group": "I-42d", "property": "formation and cohesive energy", "units": {"formation energy": "eV per atom", "cohesive energy": "eV per atom"}, "notes": ["These energies are for 0 K, without zero-point motion, and without spin–orbit coupling unless their method names it.", "The starting structure is a calculated one from the Open Quantum Materials Database, with 8 atoms in the primitive cell.", "A method without structure_from relaxed the crystal itself. Its time sums all of its runs on this crystal, with any search of magnetic orders. A method with structure_from starts from that ground state, whose runs its time leaves out, and so does one with relaxed_again_from, which then relaxes the crystal by its own method. Runs on elements and free atoms, which many crystals share, are mostly left out too. Machines differ, so like runs' times can differ severalfold. K-points are counted before symmetry."], "calculated": {"the local density approximation": [{"method": "LDA", "program": "our DFT code", "notes": ["Its PAW files were made for PBE, and in tests two programs' LDA formation energies typically differed by 0.01 eV per atom, and by 0.02 in oxides."], "values": {"formation energy": -0.33}, "vCPU_hours": 0.018, "longest_run": "Our DFT code, LDA relaxation (8 atoms, 75 k-points, 5 steps): 5 s on 4 vCPUs (AMD EPYC)"}], "GGAs": [{"method": "AM05", "program": "VASP 6.6.1", "values": {"formation energy": -0.319}}, {"method": "BLYP", "program": "our DFT code", "values": {"formation energy": -0.355}, "vCPU_hours": 0.028, "longest_run": "Our DFT code, BLYP relaxation (8 atoms, 75 k-points, 5 steps): 9 s on 4 vCPUs (AMD EPYC)"}, {"method": "PBE", "program": "our DFT code", "values": {"formation energy": -0.337}, "vCPU_hours": 0.027, "longest_run": "Our DFT code, PBE relaxation (8 atoms, 75 k-points, 5 steps): 6 s on 4 vCPUs (AMD EPYC)"}, {"method": "PBEsol", "program": "our DFT code", "values": {"formation energy": -0.322}, "vCPU_hours": 0.026, "longest_run": "Our DFT code, PBEsol single point with band energies (8 atoms, 75 k-points, bands at 61 k-points): 6 s on 4 vCPUs (AMD EPYC)"}, {"method": "revPBE", "program": "our DFT code", "values": {"formation energy": -0.325}, "vCPU_hours": 0.022, "longest_run": "Our DFT code, revPBE single point with band energies (8 atoms, 75 k-points, bands at 61 k-points): 6 s on 4 vCPUs (AMD EPYC)"}, {"method": "RPBE", "program": "our DFT code", "values": {"formation energy": -0.322}, "vCPU_hours": 0.027, "longest_run": "Our DFT code, RPBE relaxation (8 atoms, 75 k-points, 5 steps): 9 s on 4 vCPUs (AMD EPYC)"}], "GGAs with dispersion forces": [{"method": "BEEF-vdW", "program": "VASP 6.6.1", "values": {"formation energy": -0.342}}, {"method": "optB86b-vdW", "program": "VASP 6.6.1", "values": {"formation energy": -0.325}}, {"method": "optB88-vdW", "program": "VASP 6.6.1", "values": {"formation energy": -0.343}}, {"method": "PBE+D3", "program": "our DFT code", "values": {"formation energy": -0.319}, "vCPU_hours": 0.03, "longest_run": "Our DFT code, PBE+D3 single point with band energies (8 atoms, 75 k-points, bands at 61 k-points): 12 s on 4 vCPUs (Intel Xeon)"}, {"method": "rev-vdW-DF2", "program": "VASP 6.6.1", "values": {"formation energy": -0.328}}, {"method": "revPBE+D3", "program": "our DFT code", "values": {"formation energy": -0.289}, "vCPU_hours": 0.029, "longest_run": "Our DFT code, revPBE+D3 relaxation (8 atoms, 75 k-points, 6 steps): 8 s on 4 vCPUs (AMD EPYC)"}, {"method": "rVV10", "program": "VASP 6.6.1", "values": {"formation energy": -0.335}}, {"method": "vdW-DF-cx", "program": "VASP 6.6.1", "values": {"formation energy": -0.313}}, {"method": "vdW-DF2", "program": "VASP 6.6.1", "values": {"formation energy": -0.346}}, {"method": "vdW-DF3-opt2", "program": "VASP 6.6.1", "values": {"formation energy": -0.326}}], "meta-GGAs": [{"method": "LAK", "program": "VASP 6.6.1", "values": {"formation energy": -0.441}}, {"method": "MS2", "program": "VASP 6.6.1", "values": {"formation energy": -0.32}}, {"method": "OFR2", "program": "VASP 6.6.1", "notes": ["In our tests this functional took one or more elements, which it isn't run on, to energies that seem too low by over 0.1 eV per atom. A compound could do the same."], "values": {"formation energy": -0.351}}, {"method": "revTPSS", "program": "VASP 6.6.1", "notes": ["In our tests this functional took one or more elements, which it isn't run on, to energies that seem too low by over 0.1 eV per atom. A compound could do the same."], "values": {"formation energy": -0.267}}, {"method": "r²SCAN", "program": "our DFT code", "values": {"formation energy": -0.404, "cohesive energy": 3.63}, "vCPU_hours": 0.034, "longest_run": "Our DFT code, r²SCAN single point with band energies (8 atoms, 75 k-points, bands at 61 k-points): 8 s on 4 vCPUs (AMD EPYC)"}, {"method": "r²SCAN", "program": "VASP 6.6.1", "values": {"formation energy": -0.402, "cohesive energy": 3.63}}, {"method": "r²SCAN+D3", "program": "our DFT code", "values": {"formation energy": -0.4}, "vCPU_hours": 0.051, "longest_run": "Our DFT code, r²SCAN+D3 relaxation (8 atoms, 75 k-points, 5 steps): 13 s on 4 vCPUs (AMD EPYC)"}, {"method": "r²SCAN+D4", "program": "our DFT code", "values": {"formation energy": -0.406}, "vCPU_hours": 0.036, "longest_run": "Our DFT code, r²SCAN+D4 relaxation (8 atoms, 75 k-points, 4 steps): 11 s on 4 vCPUs (AMD EPYC)"}, {"method": "r²SCAN+rVV10", "program": "our DFT code", "values": {"formation energy": -0.395, "cohesive energy": 3.79}, "vCPU_hours": 0.033, "longest_run": "Our DFT code, r²SCAN+rVV10 single point with band energies (8 atoms, 75 k-points, bands at 61 k-points): 8 s on 4 vCPUs (AMD EPYC)"}, {"method": "SCAN", "program": "VASP 6.6.1", "values": {"formation energy": -0.387}}], "hybrid functionals": [{"method": "B3LYP", "program": "our DFT code", "values": {"formation energy": -0.414}, "vCPU_hours": 0.48, "longest_run": "Our DFT code, B3LYP relaxation (8 atoms, 32 k-points, 6 steps): 48 s on 16 vCPUs (AMD EPYC)"}, {"method": "HSE06", "program": "our DFT code", "values": {"formation energy": -0.391}, "vCPU_hours": 0.23, "longest_run": "Our DFT code, HSE06 relaxation (8 atoms, 32 k-points, 5 steps): 31 s on 16 vCPUs (AMD EPYC)"}, {"method": "HSE06+D3", "program": "our DFT code", "values": {"formation energy": -0.375}, "vCPU_hours": 0.36, "longest_run": "Our DFT code, HSE06+D3 relaxation (8 atoms, 32 k-points, 4 steps): 35 s on 16 vCPUs (AMD EPYC)"}, {"method": "HSEsol", "program": "our DFT code", "values": {"formation energy": -0.386}, "vCPU_hours": 0.27, "longest_run": "Our DFT code, HSEsol relaxation (8 atoms, 32 k-points, 4 steps): 27 s on 16 vCPUs (AMD EPYC)"}, {"method": "PBE0", "program": "our DFT code", "values": {"formation energy": -0.397}, "vCPU_hours": 0.17, "longest_run": "Our DFT code, PBE0 relaxation (8 atoms, 32 k-points, 5 steps): 17 s on 16 vCPUs (AMD EPYC)"}, {"method": "r²SCAN0", "program": "our DFT code", "values": {"formation energy": -0.438}, "vCPU_hours": 0.27, "longest_run": "Our DFT code, r²SCAN0 relaxation (8 atoms, 32 k-points, 4 steps): 31 s on 16 vCPUs (AMD EPYC)"}, {"method": "r²SCANh", "program": "our DFT code", "values": {"formation energy": -0.418}, "vCPU_hours": 0.26, "longest_run": "Our DFT code, r²SCANh relaxation (8 atoms, 32 k-points, 4 steps): 28 s on 16 vCPUs (AMD EPYC)"}]}, "notes_on_the_results": {"notes_on_several_methods": [{"methods": ["MS2", "OFR2", "revTPSS", "r²SCAN in our DFT code"], "note": "Its formation energy is from hcp Zn (space group P6_3/mmc), Si (space group Fd-3m) and black P (space group Cmce; measured enthalpies usually start from red P or else from white P, which lies higher)."}]}}